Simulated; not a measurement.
{"material": "amorphous Hf₂P₂O₉ on GaSb", "family": "amorphous insulators on silicon, germanium and other cubic channels", "design": {"channel": "GaSb", "host": "Hf", "guest": "P", "share": 0.5, "nitrogen": 0}, "what": "one periodic stack of amorphous Hf₂P₂O₉ and GaSb(001), with two interfaces", "formula": "Ga48Hf24O120P24Sb40", "method": "A stack is periodic, with two abrupt interfaces on GaSb(001), and has no native oxide, interlayer, hydrogen or fixed charge. Both of the channel's faces end in Ga. The insulator has just enough extra anions to take the electrons of the faces' cut bonds. The insulator was melted and quenched between the faces by the learned potential PET-MAD, with every mass set to 25 u, under restraints that keep the channel whole, its back bonds free of anions, the anions apart and the film unpolarised. Then r²SCAN relaxed it for up to about eight steps at one k-point, with the channel's inner planes held, and lined up the two sides by the potentials at their atoms. The insulator's edges are medians over 6 cells of the glass alone, which PET-MAD quenched and r²SCAN relaxed. They are from PBE0 with 1/ε∞ of exact exchange, in one snapshot of PET-MAD's zero-point and 300 K vibrations. The channel's edges are HSE06's at r²SCAN's lattice, with the valence edge raised as spin–orbit coupling raises r²SCAN's. The code is our DFT code, but for the channel's lattice and spin–orbit shift and the glass's ε∞, which are VASP's.", "check_against_measurements": {"summary": "This method failed its check, against internal photoemission from one group on 12 channels and photoemission from seven groups on silicon. Between channels, a change in the insulator's conduction edge over the channel's valence edge was 0.68 eV off (root mean square), where 0.5 was allowed and predicting no change gives 0.70. A change of insulator was 0.69 eV off for electrons, against 0.64, and 0.87 for holes, against 0.92. Without silica, both were about twice as far off as predicting no change. Against internal photoemission, the conduction edges of insulators other than silica lay 0.5 eV too low on silicon, on average, and 0.5 eV too high on germanium. Barriers for holes were 0.7 eV too high on average, and Al₂O₃'s and HfO₂'s on silicon 0.9 to 2.3 eV too high. Nine of the alloy channels weren't compared, SiGe among them. The channel's gap, which the barrier for electrons subtracts, is unchecked, as are the density, the permittivity and the bonds.", "properties": {}}, "caveats": ["The potential feels no long-range field, and it sets where the ions near the interface end up, and so the interface's dipole. Melting eight pairs again in r²SCAN moved their mean barriers by up to 0.7 eV, and the standard errors leave that out.", "A stack has a gap if r²SCAN gives it over 0.3 eV at its one k-point. The others are averaged in, and the mean is unsound if they are the majority.", "By our own rule, a cell is partly crystallised if its cations' strongest Bragg peak is over half a perfect crystal's. Glassy ones have 0.15 to 0.4 of it, and some lie between.", "The hybrid's gaps of these glasses can miss those of real films by about 2 eV either way. Silica's is 9.9 eV against a measured 8.9 (Afanas'ev and Stesmans, 2000)."], "this_stack": {"electron_barrier_ev": 2.885, "hole_barrier_ev": 4.919, "r2scan_gap_at_one_k_point_ev": 0.63}, "mean_of_all_stacks": {"electron_barrier_ev": 3.108, "hole_barrier_ev": 4.695, "percent_with_a_gap": 80.0}, "partly_crystallised": false, "strongest_bragg_peak_of_the_cations": 0.164, "mean_atom_of_the_channel_faces": {"bonds_to_insulator_anions": 2.0, "bonds_to_insulator_cations": 0.0, "bonds_along_the_face": 0.0, "share_with_under_four_bonds": 0.125}, "largest_force_left_ev_angstrom": 0.631, "quench_ps": 13.8, "structure_from_learned_potential": {"lattice_angstrom": [[12.272, 0.0, 0.0], [0.0, 12.272, 0.0], [0.0, 0.0, 34.486]], "sites_fractional": [["Ga", 0.0199, 0.0177, 0.4403], ["Ga", 0.2856, 0.2843, 0.4313], ["Ga", 0.0237, 0.5471, 0.448], ["Ga", 0.2168, 0.7407, 0.4429], ["Ga", 0.5422, 0.0395, 0.4482], ["Ga", 0.7443, 0.2315, 0.4518], ["Ga", 0.4747, 0.4695, 0.4379], ["Ga", 0.7434, 0.74, 0.4506], ["Sb", 0.1214, 0.3895, 0.4016], ["Sb", 0.3839, 0.1183, 0.4003], ["Sb", 0.1202, 0.8754, 0.3947], ["Sb", 0.3727, 0.6325, 0.4028], ["Sb", 0.6319, 0.3661, 0.4009], ["Sb", 0.8825, 0.1396, 0.401], ["Sb", 0.6315, 0.8808, 0.4056], ["Sb", 0.872, 0.6278, 0.401], ["Ga", 0.0058, 0.2574, 0.356], ["Ga", 0.2509, 0.9998, 0.3554], ["Ga", 0.9941, 0.7482, 0.3547], ["Ga", 0.2544, 0.5052, 0.3565], ["Ga", 0.5034, 0.2513, 0.3556], ["Ga", 0.7567, 0.0047, 0.3586], ["Ga", 0.5044, 0.754, 0.3589], ["Ga", 0.7485, 0.499, 0.3571], ["Sb", 0.125, 0.125, 0.3114], ["Sb", 0.375, 0.375, 0.3114], ["Sb", 0.125, 0.625, 0.3114], ["Sb", 0.375, 0.875, 0.3114], ["Sb", 0.625, 0.125, 0.3114], ["Sb", 0.875, 0.375, 0.3114], ["Sb", 0.625, 0.625, 0.3114], ["Sb", 0.875, 0.875, 0.3114], ["Ga", 0.0, 0.0, 0.2669], ["Ga", 0.25, 0.25, 0.2669], ["Ga", 0.0, 0.5, 0.2669], ["Ga", 0.25, 0.75, 0.2669], ["Ga", 0.5, 0.0, 0.2669], ["Ga", 0.75, 0.25, 0.2669], ["Ga", 0.5, 0.5, 0.2669], ["Ga", 0.75, 0.75, 0.2669], ["Sb", 0.125, 0.375, 0.2224], ["Sb", 0.375, 0.125, 0.2224], ["Sb", 0.125, 0.875, 0.2224], ["Sb", 0.375, 0.625, 0.2224], ["Sb", 0.625, 0.375, 0.2224], ["Sb", 0.875, 0.125, 0.2224], ["Sb", 0.625, 0.875, 0.2224], ["Sb", 0.875, 0.625, 0.2224], ["Ga", 0.0, 0.25, 0.1779], ["Ga", 0.25, 0.0, 0.1779], ["Ga", 0.0, 0.75, 0.1779], ["Ga", 0.25, 0.5, 0.1779], ["Ga", 0.5, 0.25, 0.1779], ["Ga", 0.75, 0.0, 0.1779], ["Ga", 0.5, 0.75, 0.1779], ["Ga", 0.75, 0.5, 0.1779], ["Sb", 0.125, 0.125, 0.1334], ["Sb", 0.375, 0.375, 0.1334], ["Sb", 0.125, 0.625, 0.1334], ["Sb", 0.375, 0.875, 0.1334], ["Sb", 0.625, 0.125, 0.1334], ["Sb", 0.875, 0.375, 0.1334], ["Sb", 0.625, 0.625, 0.1334], ["Sb", 0.875, 0.875, 0.1334], ["Ga", 0.0076, 0.9939, 0.0877], ["Ga", 0.2489, 0.2546, 0.0885], ["Ga", 0.9926, 0.5082, 0.0901], ["Ga", 0.2607, 0.7419, 0.086], ["Ga", 0.4864, 0.0108, 0.0874], ["Ga", 0.7521, 0.2469, 0.0897], ["Ga", 0.4911, 0.5027, 0.0873], ["Ga", 0.7531, 0.7448, 0.0862], ["Sb", 0.125, 0.3902, 0.0459], ["Sb", 0.3914, 0.1641, 0.042], ["Sb", 0.163, 0.9011, 0.0456], ["Sb", 0.3831, 0.6253, 0.0374], ["Sb", 0.6398, 0.3874, 0.048], ["Sb", 0.8726, 0.1159, 0.0454], ["Sb", 0.6093, 0.8745, 0.0464], ["Sb", 0.9013, 0.645, 0.0428], ["Ga", 0.9582, 0.292, 0.0153], ["Ga", 0.2575, 0.0695, 0.9932], ["Ga", 0.0737, 0.7883, 0.9915], ["Ga", 0.2122, 0.5413, 0.9959], ["Ga", 0.5861, 0.2577, 0.9922], ["Ga", 0.71, 0.0227, 0.0045], ["Ga", 0.5054, 0.7984, 0.9835], ["Ga", 0.7929, 0.4915, 0.007], ["O", 0.6014, 0.8722, 0.7399], ["O", 0.0934, 0.4586, 0.5703], ["O", 0.1848, 0.9951, 0.733], ["P", 0.8958, 0.1216, 0.8574], ["O", 0.9866, 0.5904, 0.7999], ["O", 0.9971, 0.2464, 0.6659], ["Hf", 0.2465, 0.4955, 0.5889], ["O", 0.3677, 0.7499, 0.9727], ["O", 0.581, 0.045, 0.8187], ["O", 0.3584, 0.0765, 0.7762], ["O", 0.6966, 0.534, 0.5329], ["O", 0.4006, 0.4674, 0.8307], ["O", 0.9757, 0.5584, 0.7099], ["O", 0.3774, 0.3671, 0.4622], ["O", 0.2552, 0.2967, 0.7701], ["O", 0.6147, 0.5855, 0.9066], ["O", 0.729, 0.3591, 0.8871], ["Hf", 0.7001, 0.7311, 0.898], ["O", 0.4466, 0.8698, 0.829], ["P", 0.5903, 0.9827, 0.5816], ["O", 0.215, 0.2464, 0.6893], ["O", 0.5237, 0.374, 0.879], ["O", 0.0422, 0.546, 0.9012], ["O", 0.4779, 0.0082, 0.4958], ["P", 0.4395, 0.365, 0.6028], ["Hf", 0.0844, 0.5692, 0.758], ["Hf", 0.0847, 0.3678, 0.6747], ["P", 0.0861, 0.8464, 0.836], ["Hf", 0.1855, 0.9353, 0.5132], ["P", 0.6058, 0.5849, 0.9515], ["P", 0.349, 0.9288, 0.6647], ["Hf", 0.9139, 0.8854, 0.6483], ["O", 0.6906, 0.501, 0.7325], ["P", 0.8892, 0.643, 0.6978], ["O", 0.8008, 0.2885, 0.4955], ["O", 0.6117, 0.717, 0.9567], ["P", 0.9026, 0.8754, 0.4986], ["O", 0.8775, 0.4474, 0.8512], ["O", 0.5306, 0.4884, 0.4912], ["O", 0.2237, 0.6441, 0.6079], ["P", 0.1622, 0.5154, 0.9088], ["P", 0.992, 0.4117, 0.5905], ["O", 0.3718, 0.0845, 0.9557], ["O", 0.0147, 0.8646, 0.5152], ["O", 0.1124, 0.0464, 0.4793], ["Hf", 0.4152, 0.3701, 0.523], ["O", 0.0928, 0.3945, 0.7365], ["O", 0.4032, 0.7512, 0.8875], ["O", 0.9279, 0.7251, 0.6685], ["O", 0.337, 0.9078, 0.6215], ["O", 0.8289, 0.7734, 0.9314], ["O", 0.8804, 0.2489, 0.8542], ["O", 0.4234, 0.2112, 0.7148], ["O", 0.2698, 0.8456, 0.6835], ["P", 0.6465, 0.5481, 0.4929], ["O", 0.5264, 0.6713, 0.7729], ["Hf", 0.6144, 0.9825, 0.6845], ["O", 0.2041, 0.3779, 0.6343], ["Hf", 0.2654, 0.1346, 0.7332], ["O", 0.5849, 0.8762, 0.5633], ["Hf", 0.0904, 0.9887, 0.9179], ["O", 0.4687, 0.0314, 0.8942], ["O", 0.9216, 0.9369, 0.7554], ["O", 0.0914, 0.3382, 0.8065], ["O", 0.6094, 0.2624, 0.7417], ["O", 0.3621, 0.6851, 0.82], ["O", 0.5528, 0.0633, 0.7361], ["O", 0.5913, 0.9901, 0.6261], ["O", 0.8695, 0.3747, 0.988], ["O", 0.9949, 0.2866, 0.5883], ["P", 0.8959, 0.9636, 0.7971], ["O", 0.3342, 0.0487, 0.6759], ["O", 0.2587, 0.84, 0.4786], ["O", 0.3835, 0.8544, 0.7533], ["Hf", 0.4766, 0.977, 0.7826], ["P", 0.5422, 0.1822, 0.7176], ["Hf", 0.0089, 0.1477, 0.6207], ["O", 1.0, 0.103, 0.8788], ["O", 0.7918, 0.581, 0.6784], ["O", 0.4479, 0.2805, 0.6351], ["O", 0.7355, 0.337, 0.8134], ["O", 0.9141, 0.085, 0.8119], ["P", 0.4252, 0.078, 0.5272], ["O", 0.6191, 0.6723, 0.7], ["O", 0.7047, 0.0473, 0.571], ["O", 0.3114, 0.0354, 0.5352], ["O", 0.0989, 0.1886, 0.752], ["O", 0.6167, 0.1925, 0.887], ["Hf", 0.3808, 0.5688, 0.7763], ["O", 0.6369, 0.1394, 0.4631], ["O", 0.7284, 0.4894, 0.4663], ["O", 0.5997, 0.3287, 0.943], ["O", 0.1917, 0.429, 0.8774], ["P", 0.8212, 0.994, 0.5693], ["O", 0.9584, 0.4806, 0.4875], ["Hf", 0.9506, 0.6018, 0.8553], ["O", 0.8885, 0.4486, 0.5699], ["O", 0.794, 0.0682, 0.8711], ["O", 0.898, 0.9391, 0.4606], ["O", 0.3165, 0.4851, 0.5365], ["O", 0.5605, 0.704, 0.8425], ["O", 0.636, 0.1274, 0.9798], ["O", 0.3351, 0.3156, 0.5794], ["P", 0.8639, 0.8766, 0.9526], ["O", 0.184, 0.4639, 0.9486], ["O", 0.5235, 0.371, 0.5696], ["O", 0.9657, 0.8945, 0.8262], ["O", 0.1369, 0.9242, 0.8649], ["O", 0.1881, 0.8502, 0.5616], ["O", 0.5105, 0.5368, 0.9712], ["O", 0.4982, 0.9229, 0.9529], ["O", 0.1375, 0.7061, 0.739], ["O", 0.6554, 0.8747, 0.8819], ["O", 0.1257, 0.8439, 0.9418], ["P", 0.6676, 0.5556, 0.6924], ["P", 0.4125, 0.9894, 0.9307], ["P", 0.6143, 0.3073, 0.9006], ["O", 0.225, 0.5149, 0.7873], ["O", 0.7102, 0.7317, 0.7916], ["P", 0.8027, 0.3523, 0.8493], ["O", 0.9949, 0.4495, 0.6335], ["O", 0.7642, 0.9451, 0.9624], ["O", 0.3085, 0.9237, 0.9203], ["O", 0.3723, 0.2794, 0.841], ["Hf", 0.2489, 0.3846, 0.8266], ["O", 0.4013, 0.4775, 0.6155], ["O", 0.5, 0.0683, 0.5662], ["O", 0.4754, 0.4515, 0.7587], ["O", 0.156, 0.6689, 0.9755], ["O", 0.8126, 0.6715, 0.8632], ["O", 0.8265, 0.9001, 0.5986], ["O", 0.1421, 0.0789, 0.9602], ["Hf", 0.763, 0.8406, 0.7482], ["O", 0.1529, 0.8449, 0.7996], ["O", 0.7614, 0.9099, 0.6916], ["O", 0.6425, 0.5414, 0.8103], ["O", 0.1678, 0.1352, 0.6156], ["O", 0.0588, 0.7376, 0.854], ["O", 0.9364, 0.9471, 0.9261], ["P", 0.6178, 0.66, 0.8037], ["O", 0.9078, 0.0783, 0.5757], ["Hf", 0.4836, 0.7528, 0.7207], ["O", 0.7771, 0.9311, 0.8009], ["Hf", 0.2014, 0.8025, 0.6127], ["Hf", 0.2808, 0.2283, 0.6379], ["O", 0.942, 0.0361, 0.6551], ["O", 0.1316, 0.6353, 0.4616], ["O", 0.8368, 0.7704, 0.4929], ["Hf", 0.6207, 0.4042, 0.7715], ["O", 0.6103, 0.4903, 0.6638], ["O", 0.6033, 0.1497, 0.6798], ["P", 0.1282, 0.3004, 0.7661], ["P", 0.473, 0.357, 0.8348], ["Hf", 0.6216, 0.0276, 0.8713], ["O", 0.4228, 0.1996, 0.5176], ["O", 0.6302, 0.6643, 0.4772], ["O", 0.0607, 0.8557, 0.6308], ["Hf", 0.2683, 0.7579, 0.9305], ["O", 0.929, 0.8441, 0.9887], ["O", 0.2348, 0.6151, 0.9022], ["O", 0.4672, 0.8884, 0.6793], ["O", 0.3666, 0.6463, 0.7262], ["O", 0.7197, 0.5449, 0.9646], ["P", 0.4335, 0.7564, 0.8455], ["Hf", 0.2213, 0.8463, 0.7442], ["O", 0.8264, 0.9467, 0.5275], ["O", 0.8485, 0.7059, 0.7335], ["Hf", 0.8317, 0.4333, 0.5142]]}, "structure_after_r2scan": {"lattice_angstrom": [[12.272, 0.0, 0.0], [0.0, 12.272, 0.0], [0.0, 0.0, 34.486]], "sites_fractional": [["Ga", 0.0192, 0.0058, 0.4399], ["Ga", 0.287, 0.2753, 0.4299], ["Ga", 0.0269, 0.5349, 0.4482], ["Ga", 0.2173, 0.7293, 0.4407], ["Ga", 0.5419, 0.033, 0.4484], ["Ga", 0.7415, 0.2236, 0.4507], ["Ga", 0.478, 0.4615, 0.4363], ["Ga", 0.742, 0.7271, 0.4484], ["Sb", 0.1244, 0.3841, 0.4014], ["Sb", 0.3836, 0.1094, 0.4001], ["Sb", 0.1197, 0.8674, 0.3938], ["Sb", 0.3759, 0.6257, 0.4028], ["Sb", 0.6335, 0.3596, 0.3997], ["Sb", 0.8841, 0.1329, 0.4019], ["Sb", 0.6336, 0.8761, 0.4064], ["Sb", 0.8732, 0.6179, 0.4012], ["Ga", 0.0035, 0.2546, 0.356], ["Ga", 0.2477, 0.996, 0.3548], ["Ga", 0.9896, 0.7435, 0.3544], ["Ga", 0.2541, 0.5035, 0.3559], ["Ga", 0.4997, 0.2474, 0.3553], ["Ga", 0.7565, 0.0017, 0.3586], ["Ga", 0.5047, 0.7535, 0.3587], ["Ga", 0.7475, 0.4965, 0.3562], ["Sb", 0.125, 0.125, 0.3114], ["Sb", 0.375, 0.375, 0.3114], ["Sb", 0.125, 0.625, 0.3114], ["Sb", 0.375, 0.875, 0.3114], ["Sb", 0.625, 0.125, 0.3114], ["Sb", 0.875, 0.375, 0.3114], ["Sb", 0.625, 0.625, 0.3114], ["Sb", 0.875, 0.875, 0.3114], ["Ga", 0.0, 0.0, 0.2669], ["Ga", 0.25, 0.25, 0.2669], ["Ga", 0.0, 0.5, 0.2669], ["Ga", 0.25, 0.75, 0.2669], ["Ga", 0.5, 0.0, 0.2669], ["Ga", 0.75, 0.25, 0.2669], ["Ga", 0.5, 0.5, 0.2669], ["Ga", 0.75, 0.75, 0.2669], ["Sb", 0.125, 0.375, 0.2224], ["Sb", 0.375, 0.125, 0.2224], ["Sb", 0.125, 0.875, 0.2224], ["Sb", 0.375, 0.625, 0.2224], ["Sb", 0.625, 0.375, 0.2224], ["Sb", 0.875, 0.125, 0.2224], ["Sb", 0.625, 0.875, 0.2224], ["Sb", 0.875, 0.625, 0.2224], ["Ga", 0.0, 0.25, 0.1779], ["Ga", 0.25, 0.0, 0.1779], ["Ga", 0.0, 0.75, 0.1779], ["Ga", 0.25, 0.5, 0.1779], ["Ga", 0.5, 0.25, 0.1779], ["Ga", 0.75, 0.0, 0.1779], ["Ga", 0.5, 0.75, 0.1779], ["Ga", 0.75, 0.5, 0.1779], ["Sb", 0.125, 0.125, 0.1334], ["Sb", 0.375, 0.375, 0.1334], ["Sb", 0.125, 0.625, 0.1334], ["Sb", 0.375, 0.875, 0.1334], ["Sb", 0.625, 0.125, 0.1334], ["Sb", 0.875, 0.375, 0.1334], ["Sb", 0.625, 0.625, 0.1334], ["Sb", 0.875, 0.875, 0.1334], ["Ga", 0.0052, 0.9961, 0.0885], ["Ga", 0.2521, 0.2517, 0.0898], ["Ga", 0.994, 0.5064, 0.0905], ["Ga", 0.2547, 0.7508, 0.0865], ["Ga", 0.486, 0.0108, 0.0886], ["Ga", 0.7538, 0.2446, 0.0902], ["Ga", 0.5068, 0.497, 0.0879], ["Ga", 0.756, 0.7439, 0.0874], ["Sb", 0.1129, 0.3716, 0.0478], ["Sb", 0.3798, 0.1525, 0.0406], ["Sb", 0.1485, 0.8954, 0.0435], ["Sb", 0.3569, 0.6059, 0.0334], ["Sb", 0.6391, 0.377, 0.0465], ["Sb", 0.8659, 0.1087, 0.0442], ["Sb", 0.6089, 0.8713, 0.0492], ["Sb", 0.8957, 0.6356, 0.0415], ["Ga", 0.9494, 0.28, 0.0125], ["Ga", 0.2363, 0.0566, 0.9939], ["Ga", 0.0412, 0.7664, 0.9976], ["Ga", 0.179, 0.5153, 0.998], ["Ga", 0.5524, 0.2393, 0.9976], ["Ga", 0.7019, 0.0178, 0.0045], ["Ga", 0.5004, 0.7951, 0.9903], ["Ga", 0.7892, 0.4796, 0.0058], ["O", 0.578, 0.8429, 0.7415], ["O", 0.0888, 0.4118, 0.573], ["O", 0.1689, 0.9609, 0.7364], ["P", 0.8674, 0.1106, 0.8617], ["O", 0.9554, 0.5647, 0.8029], ["O", 0.9759, 0.202, 0.6673], ["Hf", 0.2435, 0.4412, 0.591], ["O", 0.3645, 0.7225, 0.9863], ["O", 0.5639, 0.0155, 0.8222], ["O", 0.3248, 0.0648, 0.7863], ["O", 0.6991, 0.5236, 0.5331], ["O", 0.3634, 0.4532, 0.8359], ["O", 0.9261, 0.5345, 0.7168], ["O", 0.3852, 0.3537, 0.4601], ["O", 0.2217, 0.276, 0.7743], ["O", 0.5773, 0.5794, 0.9147], ["O", 0.6936, 0.345, 0.8924], ["Hf", 0.6734, 0.719, 0.9028], ["O", 0.4115, 0.8499, 0.8357], ["P", 0.5742, 0.9584, 0.5847], ["O", 0.1872, 0.2017, 0.6935], ["O", 0.488, 0.3615, 0.8835], ["O", 0.0083, 0.5497, 0.9038], ["O", 0.4823, 0.9906, 0.4964], ["P", 0.4281, 0.3113, 0.6058], ["Hf", 0.0471, 0.5436, 0.7596], ["Hf", 0.0689, 0.3206, 0.6768], ["P", 0.0731, 0.8335, 0.8347], ["Hf", 0.182, 0.9166, 0.512], ["P", 0.5917, 0.5792, 0.9591], ["P", 0.3321, 0.8928, 0.663], ["Hf", 0.9151, 0.8359, 0.641], ["O", 0.658, 0.47, 0.736], ["P", 0.8482, 0.6228, 0.7028], ["O", 0.8011, 0.2779, 0.4947], ["O", 0.6054, 0.7104, 0.9642], ["P", 0.8978, 0.8613, 0.4973], ["O", 0.842, 0.4368, 0.8569], ["O", 0.537, 0.4728, 0.4912], ["O", 0.2268, 0.5955, 0.6044], ["P", 0.1265, 0.5126, 0.9105], ["P", 0.9826, 0.3732, 0.5922], ["O", 0.3503, 0.0736, 0.9563], ["O", 0.007, 0.8547, 0.5166], ["O", 0.1102, 0.0303, 0.4797], ["Hf", 0.4347, 0.3456, 0.5189], ["O", 0.0621, 0.3659, 0.7377], ["O", 0.3818, 0.7338, 0.8961], ["O", 0.8981, 0.6976, 0.6729], ["O", 0.3254, 0.8606, 0.6206], ["O", 0.8072, 0.762, 0.9339], ["O", 0.8493, 0.2388, 0.8603], ["O", 0.3863, 0.1762, 0.7168], ["O", 0.2529, 0.816, 0.6845], ["P", 0.6511, 0.537, 0.4928], ["O", 0.4923, 0.6576, 0.7786], ["Hf", 0.5886, 0.9604, 0.6883], ["O", 0.196, 0.3388, 0.6409], ["Hf", 0.2311, 0.1065, 0.7407], ["O", 0.5611, 0.8492, 0.5691], ["Hf", 0.0747, 0.9645, 0.9196], ["O", 0.4403, 0.0055, 0.8957], ["O", 0.8771, 0.9511, 0.755], ["O", 0.0551, 0.3196, 0.8089], ["O", 0.5598, 0.2375, 0.7504], ["O", 0.3331, 0.6639, 0.8292], ["O", 0.5144, 0.0344, 0.7418], ["O", 0.5748, 0.9741, 0.629], ["O", 0.8719, 0.3717, 0.9846], ["O", 0.9768, 0.2486, 0.5898], ["P", 0.8774, 0.959, 0.7986], ["O", 0.32, 0.0146, 0.67], ["O", 0.2578, 0.8318, 0.4759], ["O", 0.3638, 0.8462, 0.7562], ["Hf", 0.4381, 0.9607, 0.7908], ["P", 0.5062, 0.1536, 0.7237], ["Hf", 0.9977, 0.1094, 0.6218], ["O", 0.9756, 0.0888, 0.8796], ["O", 0.7479, 0.5698, 0.6825], ["O", 0.443, 0.2332, 0.6397], ["O", 0.7018, 0.3231, 0.819], ["O", 0.8721, 0.0794, 0.8156], ["P", 0.422, 0.0565, 0.5268], ["O", 0.559, 0.6224, 0.7015], ["O", 0.6912, 0.0142, 0.5725], ["O", 0.3089, 0.0117, 0.5344], ["O", 0.0673, 0.1624, 0.758], ["O", 0.5778, 0.1792, 0.8902], ["Hf", 0.3451, 0.5566, 0.7834], ["O", 0.6239, 0.1445, 0.4635], ["O", 0.7343, 0.4799, 0.4665], ["O", 0.5612, 0.3143, 0.9474], ["O", 0.1518, 0.43, 0.8775], ["P", 0.8073, 0.9618, 0.5685], ["O", 0.9627, 0.4684, 0.4884], ["Hf", 0.9156, 0.593, 0.8569], ["O", 0.885, 0.4209, 0.5709], ["O", 0.7663, 0.0588, 0.8774], ["O", 0.8957, 0.9273, 0.4599], ["O", 0.3195, 0.4288, 0.5388], ["O", 0.5326, 0.6881, 0.8481], ["O", 0.6204, 0.1196, 0.9818], ["O", 0.3178, 0.2619, 0.5882], ["P", 0.8432, 0.8685, 0.953], ["O", 0.1456, 0.4529, 0.9488], ["O", 0.5107, 0.316, 0.5721], ["O", 0.9857, 0.9169, 0.8167], ["O", 0.1262, 0.8985, 0.867], ["O", 0.1888, 0.8097, 0.5562], ["O", 0.5048, 0.5364, 0.9852], ["O", 0.4734, 0.9092, 0.9572], ["O", 0.0949, 0.6819, 0.7408], ["O", 0.6272, 0.8615, 0.8878], ["O", 0.1027, 0.8212, 0.9461], ["P", 0.6304, 0.5181, 0.6952], ["P", 0.3883, 0.973, 0.934], ["P", 0.5785, 0.2929, 0.9053], ["O", 0.1908, 0.4954, 0.7899], ["O", 0.6771, 0.7174, 0.7959], ["P", 0.7693, 0.34, 0.8549], ["O", 0.9853, 0.4086, 0.6356], ["O", 0.7448, 0.9417, 0.9602], ["O", 0.2831, 0.9033, 0.9285], ["O", 0.3368, 0.2652, 0.8456], ["Hf", 0.2115, 0.3683, 0.8295], ["O", 0.3965, 0.4274, 0.6176], ["O", 0.4909, 0.0474, 0.5672], ["O", 0.441, 0.4422, 0.7638], ["O", 0.1506, 0.6568, 0.9827], ["O", 0.7759, 0.656, 0.8656], ["O", 0.8163, 0.8609, 0.5945], ["O", 0.1213, 0.0626, 0.96], ["Hf", 0.7384, 0.8308, 0.7531], ["O", 0.1529, 0.8101, 0.8026], ["O", 0.7318, 0.898, 0.6972], ["O", 0.6091, 0.5253, 0.8139], ["O", 0.1555, 0.1022, 0.618], ["O", 0.0096, 0.7366, 0.8498], ["O", 0.9191, 0.929, 0.9247], ["P", 0.5865, 0.6448, 0.8082], ["O", 0.893, 0.045, 0.5776], ["Hf", 0.4574, 0.7341, 0.7252], ["O", 0.7789, 0.8924, 0.8107], ["Hf", 0.2004, 0.753, 0.6055], ["Hf", 0.274, 0.1828, 0.6437], ["O", 0.9508, 0.9801, 0.6535], ["O", 0.1294, 0.6295, 0.4617], ["O", 0.8381, 0.7537, 0.4907], ["Hf", 0.5827, 0.3838, 0.777], ["O", 0.5933, 0.441, 0.6662], ["O", 0.5787, 0.1281, 0.6884], ["P", 0.0951, 0.2773, 0.7695], ["P", 0.4361, 0.3445, 0.8402], ["Hf", 0.5977, 0.0134, 0.8756], ["O", 0.4174, 0.178, 0.5167], ["O", 0.63, 0.6513, 0.4765], ["O", 0.054, 0.7907, 0.6237], ["Hf", 0.2492, 0.7387, 0.9407], ["O", 0.9052, 0.8459, 0.9905], ["O", 0.2033, 0.6109, 0.9067], ["O", 0.4489, 0.8567, 0.6799], ["O", 0.3174, 0.652, 0.7374], ["O", 0.7077, 0.5344, 0.9649], ["P", 0.4059, 0.7374, 0.8534], ["Hf", 0.2039, 0.8067, 0.7444], ["O", 0.8127, 0.9279, 0.5252], ["O", 0.8105, 0.6932, 0.7371], ["Hf", 0.835, 0.4204, 0.5138]]}, "definitions": "The barrier for holes is the channel's valence edge less the insulator's, and that for electrons is the insulator's conduction edge less the channel's. By our own rule, the glass's valence edge passes over one filled level for every 20 anions, which in oxides usually puts it 0.2 to 0.7 eV under the highest, and with nitrogen can put it further. Its conduction edge passes over up to as many empty levels that are spread over fewer than ten atoms.", "run_times": ["r²SCAN and HSE06 on the channel's crystal in our DFT code (8 atoms): 64 s on 16 vCPUs (AMD EPYC).", "melt, quench and vibrations of the glass with PET-MAD, 6 runs (104 atoms): 1,494 to 1,848 s each on 4 vCPUs (AMD EPYC).", "r²SCAN relaxation of the glass in our DFT code, 6 runs (104 atoms): 165 to 645 s each on 16 vCPUs (AMD EPYC, Intel Xeon).", "levels of the glass in our DFT code, once with HSE06 and twice with dielectric-dependent PBE0, 6 runs (104 atoms): 415 to 674 s each on 16 vCPUs (AMD EPYC, Intel Xeon).", "melt and quench of the insulator on the channel with PET-MAD, 10 runs (256 atoms): 584 to 1,584 s each on 16 vCPUs (AMD EPYC, Intel Xeon).", "r²SCAN relaxation of the stack in our DFT code, 10 runs (256 atoms): 396 to 1,062 s each on 16 vCPUs (AMD EPYC, Intel Xeon)."]}